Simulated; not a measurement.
{"formula": "RhAsSe", "space_group": "P2_13", "property": "Seebeck coefficient against doping and temperature", "of": {"carriers": "holes"}, "method": {"name": "Boltzmann equation at a constant relaxation time, on HSE06's bands with spin–orbit coupling, as our own script fitted them to its levels and r²SCAN's", "program": "The DFT code and BoltzTraP2 26.3.1", "known_error": "In our only tests with gaps over 1 eV in r²SCAN, on three oxides and TiCoSb, whose gaps reach 2.2 eV, it fell short of all 14 measured coefficients, typically by a third."}, "notes": ["BoltzTraP2 interpolated the bands from 296 k-points that symmetry leaves distinct, and misses further points near the edges by about 3 meV.", "Each mass is that of one parabolic band with as many holes and the same conductivity or Seebeck coefficient.", "While one sign of carrier conducts, the coefficient depends on how the relaxation time changes with energy, and not on its length. The second set of values has scattering in proportion to the density of states, which in doped crystals missed measurements by more, nearly always falling short, and sometimes had the wrong sign.", "The highest power factor is sought among the dopings of 10¹⁷ to 10²¹ per cm³ that give the coefficient the carriers' own sign, and leave the Fermi level within 0.5 eV of the gap.", "Doping only moves the Fermi level in the static crystal's bands, which is crude at 10²¹ per cm³. Phonon drag and polarons are left out, and whether the crystal can be so doped or so heated isn't calculated."], "structure": {"cell": {"a": 5.969}, "sites": [["Rh", "4a", 0.005, 0.005, 0.005], ["As", "4a", 0.6182, 0.6182, 0.6182], ["Se", "4a", 0.3828, 0.3828, 0.3828]], "relaxed_in": "r²SCAN", "starting_structure": "a calculated one from the Materials Project"}, "values": {"net_doping_per_cm3": [1e+18, 1e+19, 1e+20, 1e+21], "seebeck_coefficient_microvolt_per_K": {"300 K": [569, 372, 187, 52], "600 K": [662, 464, 270, 102], "900 K": [714, 517, 321, 141]}, "seebeck_coefficient_with_scattering_by_density_of_states_microvolt_per_K": {"300 K": [500, 305, 134, 18], "600 K": [600, 402, 211, 47], "900 K": [651, 454, 258, 80]}, "conductivity_over_relaxation_time_1e18_per_ohm_m_s": {"300 K": [0.081, 0.81, 7.9, 66], "600 K": [0.073, 0.72, 7.1, 59], "900 K": [0.062, 0.62, 6.1, 52]}, "undoped_seebeck_coefficient_microvolt_per_K": {"900 K": 419}, "undoped_seebeck_coefficient_with_scattering_by_density_of_states_microvolt_per_K": {"900 K": 611}, "undoped_conductivity_over_relaxation_time_1e18_per_ohm_m_s": {"900 K": 0.0033}, "undoped_carriers_of_each_sign_per_cm3": {"900 K": 3.9e+16}, "fermi_level_below_the_valence_band_top_eV": {"300 K": [-0.1, -0.04, 0.03, 0.18], "600 K": [-0.27, -0.15, -0.02, 0.16], "900 K": [-0.46, -0.28, -0.1, 0.13]}, "conductivity_mass_in_electron_masses": {"300 K": [0.35, 0.35, 0.36, 0.43], "600 K": [0.39, 0.39, 0.4, 0.47], "900 K": [0.45, 0.45, 0.46, 0.54]}, "seebeck_mass_in_electron_masses": {"300 K": [1.8, 1.8, 1.8, 1.7], "600 K": [1.8, 1.8, 1.9, 1.8], "900 K": [1.9, 1.9, 1.9, 1.9]}, "highest_power_factor_over_relaxation_time_1e10_W_per_m_K2_s": {"300 K": 30, "600 K": 70, "900 K": 110}, "doping_at_that_power_factor_per_cm3": {"300 K": 2e+20, "600 K": 4e+20, "900 K": 7e+20}, "seebeck_coefficient_at_that_power_factor_microvolt_per_K": {"300 K": 134, "600 K": 157, "900 K": 165}, "gap_of_these_bands_eV": 1.47}, "ground_state": {"method": "r²SCAN", "program": "dft", "energy_above_hull_meV_per_atom": 10, "magnetic_order": "none"}, "notes_on_the_results": {"notes": ["The bands are r²SCAN's, corrected by a fit to HSE06's own levels at 34 k-points. Near the edges the fit misses a point that is left out of it by about 5 meV, on average.", "The bands have a gap of 1.47 eV, against a gap of 1.07 eV in r²SCAN with spin–orbit coupling.", "Within 0.3 eV of their top, the valence bands have maxima at a point near k = (0.4, 0, 0.37) (12 valleys). Here k is in the reciprocal axes of the conventional cell. Valleys with a barrier of under 15 meV between them count as one.", "The undoped values hang on the gap, and the coefficient above all on the assumption that electrons and holes have the same relaxation time. At 900 K they hold only for a perfect crystal, since a real one's defects can outnumber so few carriers. At 300 and 600 K the gap is too wide for the sums to give them.", "The remaining notes are on the crystal's structure and ground state.", "The crystal lies 10 meV per atom above another structure of this formula, one from Alexandria in space group Pca2_1.", "At its size, the gap in r²SCAN is typically 20 to 40% too narrow, by our tests, and can be under half the real one."]}, "run_times": {"this_property": ["r²SCAN+SOC single point with band energies, 8 runs (12 atoms, 54 k-points): from 13 s (bands at 12 k-points) to 41 s (bands at 77 k-points) on 16 vCPUs (AMD EPYC), summing to 3.6 min.", "r²SCAN+SOC single point with band energies (12 atoms, 54 k-points, bands at 4 k-points): 27 s on 4 vCPUs (AMD EPYC).", "Gaussian-process model of a hybrid's correction to the bands, 3 runs: 2 to 3 s each on 4 vCPUs (AMD EPYC), summing to 8 s.", "HSE06+SOC single point with band energies, 5 runs (12 atoms, 3×3×3 k-mesh, bands at 6 k-points, light settings): 89 s to 1.8 min each on 32 vCPUs (AMD EPYC), summing to 8.3 min.", "BoltzTraP2, band interpolation and Boltzmann transport (12 atoms, 18 bands, 296 irreducible k-points): 14 s on 4 vCPUs (AMD EPYC).", "BoltzTraP2, band interpolation and search for valleys (12 atoms, 18 bands, 296 irreducible k-points): 11 s on 4 vCPUs (AMD EPYC).", "Together these used 5.5 vCPU-hours."]}}